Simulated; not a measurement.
{"formula": "Nd2Zr2O7", "space_group": "Fd-3m", "property": "sound speeds, the Debye temperature, and rough estimates of the thermal conductivity", "method": {"name": "Christoffel's equation for sound, starting from the crystal as relaxed in MS2", "program": "VASP 6.6.1", "run_in": "MS2", "by_quantity": ["Debye temperature, longitudinal speed of sound, transverse speed of sound: MS2, from the elastic constants"], "in_general": "The elastic constants, from strained cells in the ground state's own method, give the speeds and the Debye temperature. Cahill's model gives the conductivity of a glass, and Slack's formula a rough one for the crystal, with no scattering calculated and the anharmonicity guessed from Poisson's ratio. In our test on 51 measured crystals, with r²SCAN's elastic constants, Slack's was typically off by a factor of 2.6, either way. The ground state's own program gives the stresses. Our own scripts fit the elastic constants to them, and apply the published formulas.", "caveats": ["Our PAW files hold the 4f electrons of Nd in the core, as those of a trivalent ion, so its 4f moments and levels are left out unless a method treats that shell by name."]}, "values": {"longitudinal_sound_speed_of_a_polycrystal_in_km/s": 6.83, "shear_sound_speed_of_a_polycrystal_in_km/s": 3.81, "Debye_mean_of_the_sound_speeds_in_km/s": 4.25, "highest_sound_speed_in_any_direction_in_km/s": 6.84, "lowest_sound_speed_in_any_direction_in_km/s": 3.79, "acoustic_impedance_of_a_polycrystal_in_MRayl": 43.6, "Debye_temperature_from_the_elastic_constants_in_K": 527, "least_lattice_thermal_conductivity_at_300_K_by_Cahill's_model_in_W/(m_K)": 1.16, "lattice_thermal_conductivity_at_300_K_by_Slack's_formula_in_W/(m_K)": 9.5}, "structure": {"origin_choice": 2, "cell": {"a": 10.669}, "sites": [["Nd", "16c", 0, 0, 0], ["Zr", "16d", 0.5, 0.5, 0.5], ["O", "8a", 0.125, 0.125, 0.125], ["O", "48f", 0.4146, 0.125, 0.125]], "relaxed_in": "MS2", "starting_structure": "a measured one from the Crystallography Open Database"}, "notes_on_the_results": {"notes": ["Sound, from the elastic constants by VASP's MS2: in a polycrystal 6.83 km/s lengthwise and 3.81 in shear, from a bulk modulus of 174 GPa, a shear modulus of 92.8 GPa and a density of 6.38 g/cm³. Its acoustic impedance is 43.6 MRayl.", "The three waves' speeds in km/s are 6.82, 3.83 and 3.83 along a. Over all directions they range from 3.79 to 6.84.", "Debye temperature: 527 K, from a mean speed of 4.25 km/s, which is over the single crystal's directions and weights the slowest waves most.", "Cahill's model gives 1.16 W/(m K) at 300 K for the conductivity that its lattice would have as a glass, which is roughly the least that it could have.", "Slack's formula gives 9.5 W/(m K) at 300 K, for 22 atoms in the primitive cell and a Grüneisen parameter of 1.62, which is only guessed from Poisson's ratio, 0.27. No scattering of phonons was calculated."]}, "run_times": {"this_calculation": ["The learned potential PET-OMat, finite-difference Hessian to precondition DFT's relaxation, 2 runs (22 atoms): 9 to 10 s each on 4 vCPUs (AMD EPYC).", "VASP, MS2 relaxation in a fixed cell for the elastic constants, 2 runs (22 atoms, 4×4×4 k-mesh, 3 steps): 6.4 to 8.2 min each on 16 vCPUs.", "Together these used 3.9 vCPU-hours."]}}